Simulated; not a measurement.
{"material": "amorphous SiO₂/largely crystalline HfO₂ with an oxide layer of Sr, at 10.9×10¹⁴ cations/cm²", "family": "thinner and thicker dipole layers between amorphous silica and largely crystalline hafnia", "design": {"dopant": "Sr", "codopant": null, "share": 50, "cations": 12}, "added_cations_1e14_per_cm2": {"Sr": 10.88}, "method": "Learned potentials made this structure. NEP89 quenched the two films, and PET-MAD relaxed them, and then, with every mass set to 25 u, melted the middle of the stack at 5000 K, held it at 3200 K for 4.5 ps, cooled it to 1400 K in 9 ps and then to 100 K, and relaxed it. r²SCAN at 500 eV (PAW, Γ point, dipole correction) then relaxed it for up to 12 steps, towards 0.12 eV/Å. Atoms tagged 0 stayed where the potentials put them, and those tagged 2 moved as one body. The undoped stacks' and crystalline oxides' values were calculated beforehand in the DFT code, with the same PAW files. A threshold shift is the vacuum step of a blank, which is the same stack with a layer of HfO₂, less this stack's. The blank's layer has as many cations as this one. What HSE06 adds to the blank is taken from a blank with eight. No cell was tested for whether bonds still join the silica to the hafnia.", "check_against_measurements": "At this dose the method failed its check. With La, Al and Y, mean shifts from the blank were 0.37 V off, where predicting no shift gives 0.29, though the three came out in the measured order. From the stack with no layer, which wasn't the check's zero, they were 0.20 V off. The measured values were interpolated or scaled from other doses, and the other elements and quantities are unchecked at this one. Measured with Sr alone, in other stacks: the most negative of five caps of unknown dose (Kirsch et al., Applied Physics Letters, 2008), whose shifts were 0.25 to 0.6 V in size (Sivasubramani et al., VLSI Symposium 2007).", "limits": "There is no silicon channel, gate metal or fixed charge, and the layer was put at the interface by hand. The potentials have no explicit long-range electrostatics. PET-MAD's energies favour large dipoles more than r²SCAN's do, so it probably exaggerates differences between layers. The slab's free faces can set its gap. The melt's height is fixed by an assumed volume for each oxide, which the added thickness mostly repeats.", "note": "This is one small glass. Its step scatters from glass to glass by 0.6 to 1.2 V, depending on the layer, so only the mean of many is a prediction. A state's shares are as the DFT code divides it among the atoms, and another division would give other shares.", "zero_of_the_shifts": "The blank only adds HfO₂ to HfO₂, which should shift nothing, yet its vacuum step lies 0.41 ± 0.05 V from that of the stack with no layer, for an unknown cause. So the zero of these shifts is unsure by about that much, and those from the blank were mostly more negative than the measured ones.", "threshold_shift_of_all_cells_V": {"mean": -1.608, "standard_error": 0.092, "cells": 128, "mean_from_the_stack_with_no_layer": -1.198}, "r2SCAN": {"vacuum_step_hafnia_less_silica_eV": -0.711, "slab_gap_eV": 3.948, "highest_filled_state_shares": {"O": 0.95, "Si": 0.01, "Hf": 0.02, "Sr": 0.03}, "lowest_empty_state_shares": {"O": 0.6, "Si": 0.05, "Hf": 0.08, "Sr": 0.27}, "threshold_shift_V": -1.234, "largest_force_left_eV_per_angstrom": 0.105, "dopants": {"Sr": {"effective_coordination_number": 5.16, "oxygen_bond_angstrom": 2.536, "share_of_its_oxygens_on_Si": 0.44, "share_of_its_oxygens_on_Hf": 0.65}}, "Si_O_Si_bridges": 41, "oxygens_on_one_Si": 14, "O_O_bonds": 0}, "structure_from_the_learned_potentials": {"cell_angstrom": [10.5, 10.5, 30.0], "elements": "O O O O O Si Si O O O O O O O Si O O Si O O O Si Si Si Si O O Si O O O Si O Si O O O O O O O Si O O O Si O Si O O Si Si O O Si O Si O O Si Si O O O Si O Si O O Si O Si Hf Hf Hf Hf Hf O O O O Hf O O Hf O Hf Hf Hf O O O O Hf O Hf O O O O O O O O O O O O O O O Hf Hf O Hf O Hf O O O Hf O Hf O O O O Hf O Hf O Hf Hf Hf O O O O O O O O O Hf Sr Sr O O Sr O O Sr O O O Sr Sr O O O O Sr Sr Sr O Sr Sr Sr", "tags": "111011110011111000011110100010110000011011011000010000010010110001100001212121212122212122111222111222212211211212212212111122111111212212212211111111111111111111111111", "positions_angstrom": [[2.566, 5.954, 12.266], [4.675, 6.223, 10.722], [2.376, 4.911, 9.839], [6.349, 4.383, 5.584], [6.79, 8.888, 9.139], [3.035, 6.137, 10.773], [2.572, 1.26, 10.414], [6.69, 4.614, 11.112], [3.03, 7.819, 5.936], [0.044, 4.913, 8.314], [9.92, 0.363, 9.777], [5.108, 3.215, 12.726], [8.289, 9.033, 12.101], [7.573, 2.328, 12.155], [8.919, 7.834, 17.516], [4.617, 9.996, 6.104], [5.6, 1.878, 5.59], [1.66, 4.864, 8.37], [2.139, 3.711, 7.338], [2.432, 7.586, 10.257], [7.472, 6.895, 11.051], [5.015, 2.681, 14.33], [2.482, 8.847, 9.255], [7.954, 4.515, 5.848], [6.255, 6.033, 10.408], [3.749, 8.804, 8.285], [10.024, 2.492, 7.27], [2.183, 3.877, 5.717], [5.978, 2.414, 10.144], [4.959, 3.397, 7.663], [9.26, 10.093, 21.115], [6.308, 3.105, 11.619], [3.728, 3.622, 5.287], [8.817, 10.15, 5.984], [9.662, 0.844, 5.252], [1.021, 2.878, 5.122], [1.15, 9.013, 8.283], [3.683, 1.845, 9.432], [6.427, 6.21, 8.828], [2.187, 6.271, 7.775], [4.082, 3.701, 15.183], [2.707, 0.875, 13.549], [5.723, 0.973, 8.063], [9.481, 8.417, 9.719], [2.469, 10.153, 10.219], [6.803, 7.678, 8.135], [1.872, 5.429, 5.309], [10.202, 9.527, 8.766], [5.679, 7.827, 6.966], [6.144, 9.848, 20.848], [5.149, 3.364, 6.036], [10.038, 2.383, 5.642], [9.385, 9.998, 7.485], [8.171, 4.303, 7.463], [5.798, 0.552, 6.48], [2.643, 9.775, 13.575], [9.48, 3.697, 8.212], [8.848, 3.365, 5.102], [1.319, 2.049, 9.749], [4.233, 8.568, 6.771], [8.827, 7.843, 11.137], [9.278, 3.008, 9.656], [7.244, 10.468, 6.101], [8.555, 5.945, 5.331], [9.135, 7.288, 6.051], [2.769, 1.518, 11.999], [5.073, 2.251, 8.806], [8.223, 7.359, 7.41], [0.26, 7.228, 6.228], [1.817, 6.752, 6.264], [8.934, 8.699, 5.249], [10.324, 1.863, 10.315], [1.008, 1.289, 24.462], [2.64, 4.8, 20.561], [3.603, 3.04, 23.377], [10.176, 8.173, 20.626], [8.851, 6.54, 23.354], [8.999, 3.04, 21.338], [2.486, 4.788, 23.082], [4.078, 8.479, 18.996], [7.731, 4.79, 23.069], [5.887, 7.881, 18.06], [4.974, 3.044, 24.851], [7.416, 10.034, 24.887], [6.268, 1.288, 24.473], [1.285, 8.664, 19.704], [3.604, 6.541, 23.374], [9.463, 3.202, 17.59], [8.849, 10.039, 23.353], [2.16, 3.037, 24.898], [0.637, 4.012, 16.956], [3.667, 6.494, 21.276], [3.595, 10.034, 21.174], [6.268, 4.789, 24.471], [10.218, 3.039, 24.829], [1.012, 4.787, 24.464], [8.81, 4.426, 19.151], [4.861, 7.178, 16.554], [10.19, 4.272, 13.983], [5.013, 1.296, 22.892], [5.013, 8.29, 22.89], [7.417, 6.54, 24.885], [2.158, 6.54, 24.891], [1.003, 3.39, 20.546], [7.732, 8.289, 23.066], [10.26, 1.293, 22.872], [8.508, 4.354, 16.374], [1.197, 0.945, 19.283], [10.261, 8.293, 22.874], [1.0, 6.066, 20.34], [7.543, 6.959, 17.396], [6.27, 8.287, 24.469], [10.092, 5.511, 15.544], [7.416, 3.041, 24.887], [1.012, 8.29, 24.462], [8.994, 6.54, 21.238], [3.601, 10.043, 23.374], [4.972, 10.043, 24.845], [9.327, 1.62, 16.382], [2.157, 10.04, 24.895], [2.628, 10.039, 19.0], [1.378, 6.33, 15.123], [4.785, 1.258, 20.69], [6.541, 1.802, 19.99], [10.219, 6.541, 24.828], [4.972, 6.541, 24.85], [3.868, 3.094, 21.194], [4.809, 8.2, 20.836], [10.007, 9.725, 14.089], [8.401, 8.644, 14.249], [2.537, 9.627, 17.076], [9.964, 4.793, 20.687], [8.849, 3.04, 23.354], [10.387, 1.57, 20.628], [2.485, 1.292, 23.079], [10.26, 4.788, 22.876], [8.937, 8.552, 19.034], [2.487, 8.293, 23.081], [5.011, 4.794, 22.891], [6.617, 9.779, 18.126], [10.216, 10.045, 24.827], [7.732, 1.289, 23.076], [9.06, 1.478, 19.128], [7.622, 0.053, 19.709], [0.447, 10.357, 16.153], [6.52, 5.348, 15.687], [1.621, 1.651, 14.444], [10.202, 6.892, 17.298], [9.205, 4.628, 11.867], [6.451, 2.601, 15.009], [3.218, 4.816, 18.751], [4.295, 9.158, 15.191], [8.867, 9.015, 16.396], [6.067, 6.976, 19.865], [10.319, 2.221, 11.829], [2.831, 2.9, 17.357], [9.429, 1.902, 13.935], [6.666, 9.449, 14.672], [9.95, 6.924, 11.795], [4.228, 1.213, 14.219], [8.62, 6.677, 14.631], [2.107, 4.188, 13.775], [2.185, 6.845, 17.579], [7.168, 0.664, 16.261], [3.927, 1.15, 18.907], [7.373, 0.156, 10.479], [6.614, 4.531, 20.568], [1.234, 7.859, 13.116]]}, "structure_after_r2SCAN": {"cell_angstrom": [10.5, 10.5, 30.0], "elements": "O O O O O Si Si O O O O O O O Si O O Si O O O Si Si Si Si O O Si O O O Si O Si O O O O O O O Si O O O Si O Si O O Si Si O O Si O Si O O Si Si O O O Si O Si O O Si O Si Hf Hf Hf Hf Hf O O O O Hf O O Hf O Hf Hf Hf O O O O Hf O Hf O O O O O O O O O O O O O O O Hf Hf O Hf O Hf O O O Hf O Hf O O O O Hf O Hf O Hf Hf Hf O O O O O O O O O Hf Sr Sr O O Sr O O Sr O O O Sr Sr O O O O Sr Sr Sr O Sr Sr Sr", "tags": "111011110011111000011110100010110000011011011000010000010010110001100001212121212122212122111222111222212211211212212212111122111111212212212211111111111111111111111111", "positions_angstrom": [[2.578, 5.913, 12.241], [4.693, 6.238, 10.717], [2.405, 4.897, 9.82], [6.349, 4.383, 5.584], [6.785, 8.88, 9.142], [3.055, 6.122, 10.757], [2.564, 1.247, 10.395], [6.693, 4.612, 11.097], [3.03, 7.819, 5.936], [0.044, 4.913, 8.314], [9.918, 0.353, 9.779], [5.14, 3.204, 12.705], [8.25, 9.025, 12.049], [7.596, 2.315, 12.088], [8.985, 7.761, 17.409], [4.617, 9.996, 6.104], [5.6, 1.878, 5.59], [1.66, 4.864, 8.37], [2.139, 3.711, 7.338], [2.443, 7.569, 10.244], [7.505, 6.864, 11.008], [5.072, 2.628, 14.291], [2.478, 8.839, 9.252], [7.954, 4.515, 5.848], [6.268, 6.025, 10.385], [3.749, 8.804, 8.285], [10.024, 2.492, 7.27], [2.183, 3.877, 5.717], [5.957, 2.427, 10.127], [4.959, 3.397, 7.663], [9.355, 9.955, 20.991], [6.324, 3.105, 11.59], [3.728, 3.622, 5.287], [8.817, 10.15, 5.984], [9.662, 0.844, 5.252], [1.021, 2.878, 5.122], [1.15, 9.013, 8.283], [3.674, 1.804, 9.4], [6.422, 6.202, 8.803], [2.187, 6.271, 7.775], [4.161, 3.643, 15.164], [2.75, 0.853, 13.517], [5.723, 0.973, 8.063], [9.485, 8.405, 9.693], [2.467, 10.136, 10.224], [6.803, 7.678, 8.135], [1.872, 5.429, 5.309], [10.202, 9.527, 8.766], [5.679, 7.827, 6.966], [6.23, 9.709, 20.729], [5.149, 3.364, 6.036], [10.038, 2.383, 5.642], [9.385, 9.998, 7.485], [8.171, 4.303, 7.463], [5.798, 0.552, 6.48], [2.677, 9.755, 13.526], [9.48, 3.697, 8.212], [8.848, 3.365, 5.102], [1.317, 2.032, 9.709], [4.233, 8.568, 6.771], [8.831, 7.846, 11.106], [9.275, 2.992, 9.642], [7.244, 10.468, 6.101], [8.555, 5.945, 5.331], [9.135, 7.288, 6.051], [2.792, 1.515, 11.972], [5.059, 2.245, 8.798], [8.223, 7.359, 7.41], [0.26, 7.228, 6.228], [1.817, 6.752, 6.264], [8.934, 8.699, 5.249], [10.33, 1.854, 10.302], [1.129, 1.123, 24.324], [2.743, 4.64, 20.426], [3.724, 2.873, 23.239], [10.251, 8.026, 20.506], [8.972, 6.373, 23.215], [9.124, 2.878, 21.193], [2.608, 4.622, 22.943], [4.15, 8.337, 18.854], [7.852, 4.624, 22.931], [5.952, 7.769, 17.922], [5.095, 2.877, 24.712], [7.537, 9.867, 24.749], [6.389, 1.122, 24.335], [1.365, 8.549, 19.623], [3.725, 6.375, 23.236], [9.523, 3.123, 17.468], [8.97, 9.873, 23.214], [2.281, 2.871, 24.76], [0.686, 3.955, 16.847], [3.779, 6.328, 21.138], [3.68, 9.884, 21.033], [6.389, 4.623, 24.332], [10.339, 2.873, 24.69], [1.134, 4.62, 24.326], [8.884, 4.31, 19.04], [4.932, 7.078, 16.404], [10.233, 4.233, 13.898], [5.134, 1.129, 22.753], [5.134, 8.123, 22.752], [7.538, 6.373, 24.746], [2.28, 6.373, 24.752], [1.11, 3.228, 20.371], [7.854, 8.122, 22.928], [10.381, 1.126, 22.734], [8.547, 4.272, 16.262], [1.274, 0.828, 19.066], [10.382, 8.127, 22.736], [1.107, 5.911, 20.174], [7.619, 6.88, 17.26], [6.391, 8.12, 24.33], [10.117, 5.462, 15.457], [7.537, 2.874, 24.748], [1.133, 8.124, 24.323], [9.094, 6.376, 21.105], [3.722, 9.876, 23.235], [5.093, 9.876, 24.707], [9.392, 1.542, 16.279], [2.279, 9.874, 24.756], [2.702, 9.905, 18.864], [1.412, 6.258, 15.029], [4.877, 1.103, 20.556], [6.622, 1.665, 19.849], [10.34, 6.374, 24.69], [5.093, 6.375, 24.712], [3.959, 2.93, 21.059], [4.885, 8.051, 20.699], [10.038, 9.687, 13.979], [8.439, 8.603, 14.189], [2.591, 9.466, 16.95], [10.078, 4.641, 20.553], [8.97, 2.874, 23.216], [10.473, 1.414, 20.466], [2.606, 1.125, 22.94], [10.382, 4.621, 22.738], [9.006, 8.453, 18.928], [2.608, 8.127, 22.942], [5.132, 4.628, 22.753], [6.688, 9.654, 18.013], [10.337, 9.879, 24.689], [7.853, 1.122, 22.937], [9.137, 1.335, 18.994], [7.705, -0.09, 19.6], [0.524, 10.304, 16.043], [6.543, 5.274, 15.562], [1.688, 1.627, 14.439], [10.271, 6.826, 17.188], [9.246, 4.649, 11.829], [6.524, 2.525, 14.928], [3.339, 4.663, 18.63], [4.358, 9.092, 15.104], [8.942, 8.95, 16.296], [6.149, 6.851, 19.716], [10.367, 2.234, 11.806], [2.848, 2.742, 17.287], [9.423, 1.886, 13.877], [6.721, 9.43, 14.611], [9.963, 6.948, 11.776], [4.287, 1.168, 14.15], [8.642, 6.618, 14.526], [2.152, 4.16, 13.779], [2.269, 6.715, 17.473], [7.229, 0.614, 16.22], [4.022, 0.988, 18.77], [7.342, 0.162, 10.486], [6.697, 4.406, 20.45], [1.271, 7.84, 13.068]]}, "run_times": ["melt and quench of 2 cells with the learned potential PET-MAD, 64 runs (168 atoms): 3,206 to 5,577 s each on 4 vCPUs (AMD EPYC, Intel Xeon).", "r²SCAN relaxation, 128 runs (168 atoms): 98 to 1,326 s each on 16 vCPUs (AMD EPYC, Intel Xeon).", "HSE06 single point, 4 runs (168 atoms): 426 to 1,154 s each on 16 vCPUs (AMD EPYC, Intel Xeon)."]}